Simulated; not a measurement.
{"formula": "CsMoF6", "space_group": "Immm", "property": "orbital make-up of the electronic states", "method": {"name": "r²SCAN+U (U = 2.7 eV on Mo), with Löwdin's projections of the states", "program": "our DFT code", "known_error": "In our tests on eleven compounds of Cr to Ni, VASP's U, which acts on other orbitals than our DFT code's, gave the d states 1 to 9 points more of the valence edge, in one made the lowest empty state another band's, and moved the d states' centre up by up to 0.4 eV and the anion's p down by up to 0.6 in the five where those were compared, while another choice of orbitals often changes a share by 10 to 60% of itself."}, "notes": ["Our DFT code projects the states on free atoms' orbitals, made orthogonal by Löwdin's method, and our own script averages over energy, so counts and shares are approximate.", "A shell's centre is the mean energy of the middle 80% of its filled states, over all its element's atoms, and its marks are the means around their 10% and 90% points. Its count includes its share of the bonds, so a formally empty shell has one too.", "What a shell has below the lowest energy that is counted, as in the 2s bands of N, O and F, is left out, so its count can be short.", "Energies are from the valence-band top, and states are counted down to −12 eV, or −17 for Cs 5p. A shell may have gaps between its marks, so its centre is a mean and needn't be a level. Weight in a distant band can pull a mark far out, and the centre too.", "The U lowers the filled states of the shell that it acts on and raises the empty ones, so these figures depend on its size.", "The shares of the highest filled and the lowest empty state are means over any states that are degenerate with them. Those within 0.3 eV can differ, since a flatter band nearby can outweigh that state.", "The rest of the states lies in shells that aren't named, such as most elements' outer s, or in no orbital, as between the atoms. Most metals' empty p shells aren't projected on, so their neighbours' counts and shares take in part of that weight.", "The empty d shell of Cs isn't projected on, so the other atoms' shares take in part of that weight.", "These states are calculated without spin–orbit coupling, which would split Cs 5p.", "The remaining notes are on the crystal's structure and ground state.", "The gap in r²SCAN+U may be too narrow, but a U on Mo or W can also open a gap in a crystal that is really a metal.", "r²SCAN+U can choose the wrong magnetic order, or give one to a crystal that really has none.", "A U can give moments to a compound with one d electron that really has none, as it does the metal SrVO₃, and VO₂, whose ions really pair.", "With a U, an order of the d orbitals can distort a crystal far more than it really does."], "caution": "The crystal's structure or ground state is in some doubt; see the notes after the results.", "values": {"filled_shells": {"Cs 5p": {"electrons_per_atom": 6.0, "centre_eV": -6.4, "lower_mark_eV": -7.0, "upper_mark_eV": -5.1}, "Mo 4d": {"electrons_per_atom": 3.1, "centre_eV": -5.41, "lower_mark_eV": -7.0, "upper_mark_eV": -0.3}, "F 2p": {"electrons_per_atom": 5.5, "centre_eV": -4.24, "lower_mark_eV": -6.2, "upper_mark_eV": -3.2}}, "shares_within_0.3_eV_of_the_valence_band_top_percent": {"Mo 4d": 52, "F 2p": 45, "the rest": 4}, "shares_within_0.3_eV_of_the_conduction_band_bottom_percent": {"Mo 4d": 67, "F 2p": 28, "the rest": 6}, "shares_of_the_highest_filled_state_percent": {"Mo 4d": 52, "F 2p": 45, "the rest": 3}, "shares_of_the_lowest_empty_state_percent": {"Mo 4d": 64, "F 2p": 27, "the rest": 8}, "other_spins_edge_below_the_valence_band_top_eV": 2.99, "other_spins_edge_above_the_conduction_band_bottom_eV": 0.53, "top_and_bottom_have_opposite_spins": false}, "structure": {"cell": {"a": 6.839, "b": 7.059, "c": 9.77}, "sites": [["Cs", "2a", 0, 0, 0], ["Mo", "2c", 0.5, 0.5, 0], ["F", "4i", 0, 0, 0.3046], ["F", "8n", 0.3103, 0.307, 0]], "relaxed_in": "r²SCAN+U (U = 2.7 eV on Mo)", "starting_structure": "a guess, made by putting other elements into another crystal's structure, and relaxing or resizing it with learned potentials"}, "ground_state": {"method": "r²SCAN+U", "program": "our DFT code", "energy_above_hull_meV_per_atom": 39, "magnetic_order": "ferromagnetic", "kind_of_order_is_decided_in_this_method": false}, "notes_on_the_results": {"notes": ["The highest energy at which Cs 5p holds most of the states is −6.47 eV, with no empty range between that and the next filled states.", "The remaining notes are on the crystal's structure and ground state.", "The crystal's relaxation began in space group Fm-3m with 8 atoms in the primitive cell, and didn't keep that symmetry.", "The crystal lies 39 meV per atom above another structure of this formula, one from OQMD in space group R-3.", "The magnetic order is undecided, since the lowest states are too close to rank with confidence.", "The electrons with a U may settle in several states, and this is the lowest that a search found in this cell."]}, "run_times": {"this_property": ["Our DFT code, r²SCAN+U single point with density of states (8 atoms, 5×5×5 k-mesh, 10×10×10 k-mesh for the density of states, spin-polarised): 47 s on 16 vCPUs (Intel Xeon)."]}}